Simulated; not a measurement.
{"what": "The least recoil energy that knocks MoCl off a surface, as in sputtering and in the ion step of plasma atomic layer etching", "surface": "bare Mo(100), then modified (added Cl: 6 in the cell, or 7.6 per nm²)", "kick": "It's given to the group MoCl, led by its Mo, with ligands that it shared with its neighbours, along the outward normal. All its atoms get the same velocity, whereas a real collision usually hits one. Of a recoil of the Mo alone, only 73% would be the motion of the group as a whole, so its threshold could be quite different.", "series": "Other records change the material, its ending, the modifier, its coverage, the kicked atoms or the angle.", "method": "Born–Oppenheimer molecular dynamics in plane-wave PAW DFT, with r²SCAN in VASP, a cutoff of 400 eV and no dipole correction. It has a shifted 2×2 mesh, Gaussian smearing of 0.2 eV, whose free energy it follows, and the PAW files Cl and Mo.", "search": "The kicked atoms are given one common velocity, and the rest start still, at 0 K. Velocity Verlet moves them on VASP's forces, with no thermostat and a time step that keeps each move under about 0.1 Å. As bonds stretch, the electrons are solved again from spin-polarised starts, and a lower state is taken. A trial near the threshold then goes back to about where that state became the lower. The energy that it still gains is added to the outward motion of the kicked atoms and their ligands. A trial ends once the leading atom has turned back, or has come clear, with whatever it carries, by 2.5 Å more than the covalent radii's sum and at least 4 Å, or by 0.8 Å less once it's over the whole slab and pulled by under 0.2 eV/Å. One that does neither in 1.6 ps or 700 steps, or that nears the slab's next image, counts as not leaving. One that is clear counts as leaving if it has energy to spare. That is its kinetic energy along the normal, less the binding that remains and the numerical drift of the total energy, of which a hot molecule, or one with atoms that weren't kicked, is charged only its rise's share. The binding comes from the slab and the fragment calculated apart, each neutral and as it stands. Kicks are tried until one that takes it off and one that doesn't lie within 6%. That assumes that a stronger kick never does less, which can fail where the atom runs into others or can take them with it. Where that seemed likely, a weaker kick was tried too.", "limits": "This is one site and one direction, and counts only the first flight. What leaves is taken to be neutral, and the electrons stay in their lowest state that was found. Their total spin is free to change, which a real flight may be too quick for, and would then cost more. There are no vibrations, which would spread the threshold, and no spin–orbit coupling, which would lower it for a heavy open-shell atom. It isn't the ion energy at which sputtering begins, since an ion passes on only part of its energy, and that has to be turned outwards.", "check_against_measurements": "Three thresholds in r²SCAN were checked against electron-beam damage. A threshold's largest part is the energy to free an atom, which was checked by 24 elements' cohesive energies, without zero-point or spin–orbit terms. In r²SCAN those are a mean of 0.36 eV (6%) off, and the differences between elements 0.51 eV (25%), of which 94% have the right sign. The three thresholds meet the marks that were set beforehand, but those differences miss theirs, of 20%, so a comparison between elemental solids is rough. Mo's own cohesive energy is 5.70 eV, 16.5% under the measured one (Kittel, 2005). Its bonds to other elements weren't checked.", "slab": "Mo₅₆Cl₆, over 79 Å². The slab was cut from the bulk crystal, with 7 atomic layers. The lowest 2 are held at the bulk's places. The modified layer is the lowest, in r²SCAN+rVV10 in our DFT code, of those that learned potentials proposed after 7,833 trial structures. A plasma leaves a layer that is less ordered, and often thicker. Its lattice is r²SCAN+rVV10's, from our DFT code. Its free atoms were relaxed in r²SCAN in VASP, to a largest force of 0.03 eV/Å.", "threshold_in_r²SCAN": {"eV": 8.51, "between_eV": [8.279, 8.734], "found": "as the middle of those two kicks, to within 2.7%", "the_Mo_leaves_just_above_it_as": "MoCl", "ratio_to_the_frozen_removal_energy": 1.11}, "the_kicked_atoms": {"about": "In r²SCAN, before the kick. Bonds are judged by distance, up to 1.25 times the covalent radii's sum, but none is counted between a compound's cations, and only one for an H on a non-metal. Bader's charges scatter by about 0.1 e between like atoms.", "kicked_mass_Da": 131.4, "depth_of_the_Mo_under_the_highest_atom_Å": 2.03, "bonds_to_the_rest_Å": {"Mo–Mo": [2.51, 2.69, 2.77, 2.78, 2.91, 2.91, 3.14, 3.43, 3.46], "Mo–Cl": [2.67], "Cl–Mo": [2.46]}, "bonds_within_the_group_Å": {"Mo–Cl": [2.46]}, "in_the_way": "Going straight, a kicked Mo would pass 1.99 Å from Cl 57. They're 2.67 Å apart at rest, and their covalent radii sum to 2.56. So it probably has to squeeze past, and the threshold may not be a measure of its bonds alone.", "Bader_charges_e": {"the_kicked_Mo": 0.39, "the_whole_group": -0.14, "mean_of_the_atoms_that_hold_it": {"Cl": -0.58, "Mo": 0.17}}}, "frozen_removal_energy": {"about": "The energy to take the kicked atoms far away with every atom frozen, theirs and the slab's, as single points on the r²SCAN structure. The slab and the free atoms are each neutral, and each the lowest that a few starting spins led to. The other methods start from r²SCAN's electronic states, and only rVV10 has long-range dispersion. Nothing relaxes, so it's more than a desorption energy.", "eV": {"r²SCAN": 7.64, "r²SCAN+rVV10": 8.23, "PBEsol": 9.14, "RPBE": 6.8}, "the_methods": "agree that it costs energy", "spread_eV": 2.34, "spread_%_of_r²SCAN's": 30.6, "moments_in_r²SCAN_μB": {"free MoCl": 5, "the slab that is left": 0.06}}, "trials_in_r²SCAN": [{"kick_eV": 8.279, "outcome": "the Mo turned back", "after_fs": 787, "steps_calculated": 184, "highest_rise_of_the_group's_centre_Å": 5.34, "gained_by_changes_of_spin_state_eV": 0.01, "drift_of_the_total_energy_%_of_the_kick": -2.8}, {"kick_eV": 8.734, "outcome": "MoCl leaves", "after_fs": 415, "steps_calculated": 102, "highest_rise_of_the_group's_centre_Å": 5.45, "kinetic_energy_along_the_normal_eV": 0.14, "binding_that_remains_eV": 0.15, "spare_eV": 0.12, "drift_of_the_total_energy_%_of_the_kick": -2.4}, {"kick_eV": 11.0, "outcome": "MoCl leaves", "after_fs": 230, "steps_calculated": 73, "highest_rise_of_the_group's_centre_Å": 5.7, "kinetic_energy_along_the_normal_eV": 2.76, "binding_that_remains_eV": 0.17, "spare_eV": 2.77, "gained_by_changes_of_spin_state_eV": 0.17, "drift_of_the_total_energy_%_of_the_kick": -1.9}], "tests_of_the_method": {"The frozen removal energy in r²SCAN on a shifted 4×4 mesh": {"eV": 7.65, "difference_eV": 0.01, "difference_%": 0.1}}, "structure": {"about": "In Å, with atoms counted from 0.", "cell": [[8.893, 0.0, 0.0], [0.0, 8.893, 0.0], [0.0, 0.0, 25.4]], "symbols": ["Mo", "Mo", "Mo", "Mo", "Mo", "Mo", "Mo", "Mo", "Mo", "Mo", "Mo", "Mo", "Mo", "Mo", "Mo", "Mo", "Mo", "Mo", "Mo", "Mo", "Mo", "Mo", "Mo", "Mo", "Mo", "Mo", "Mo", "Mo", "Mo", "Mo", "Mo", "Mo", "Mo", "Mo", "Mo", "Mo", "Mo", "Mo", "Mo", "Mo", "Mo", "Mo", "Mo", "Mo", "Mo", "Mo", "Mo", "Mo", "Mo", "Mo", "Mo", "Mo", "Mo", "Mo", "Mo", "Mo", "Cl", "Cl", "Cl", "Cl", "Cl", "Cl"], "positions": [[0.0, 2.223, 2.0], [2.223, 4.446, 2.0], [0.0, 6.67, 2.0], [2.223, 0.0, 2.0], [4.446, 2.223, 2.0], [6.67, 4.446, 2.0], [4.446, 6.67, 2.0], [6.67, 0.0, 2.0], [0.0, 0.0, 3.572], [2.223, 2.223, 3.572], [0.0, 4.446, 3.572], [2.223, 6.67, 3.572], [4.446, 0.0, 3.572], [6.67, 2.223, 3.572], [4.446, 4.446, 3.572], [6.67, 6.67, 3.572], [0.004, 6.664, 5.117], [2.219, 0.005, 5.117], [0.004, 2.218, 5.117], [2.219, 4.452, 5.117], [4.446, 6.665, 5.113], [6.67, 0.005, 5.113], [4.446, 2.218, 5.113], [6.67, 4.451, 5.113], [0.003, 4.448, 6.71], [2.221, 6.668, 6.71], [0.003, 0.002, 6.71], [2.221, 2.221, 6.71], [4.445, 4.446, 6.698], [6.671, 6.669, 6.698], [4.445, 0.0, 6.698], [6.671, 2.223, 6.698], [-0.004, 2.229, 8.264], [2.227, 4.441, 8.264], [-0.004, 6.675, 8.264], [2.227, -0.005, 8.264], [4.45, 2.239, 8.237], [6.666, 4.431, 8.237], [4.45, 6.685, 8.237], [6.666, -0.016, 8.237], [-0.005, -0.002, 9.854], [2.229, 2.225, 9.854], [-0.005, 4.445, 9.854], [2.229, 6.671, 9.854], [4.462, -0.007, 9.809], [6.655, 2.23, 9.808], [4.461, 4.44, 9.809], [6.655, 6.676, 9.809], [0.033, 6.427, 11.396], [2.19, 0.242, 11.396], [0.033, 1.981, 11.396], [2.19, 4.688, 11.396], [4.432, 6.54, 11.294], [6.684, 0.13, 11.294], [4.432, 2.093, 11.294], [6.684, 4.576, 11.294], [3.74, 7.89, 13.184], [7.375, 7.672, 13.183], [-1.517, 12.119, 13.183], [3.74, 3.443, 13.184], [1.112, 1.111, 13.425], [1.112, 5.558, 13.425]], "held_atoms": [0, 1, 2, 3, 4, 5, 6, 7, 8, 9, 10, 11, 12, 13, 14, 15], "kicked_atoms": [48, 61], "direction_of_the_kick": [0, 0, 1], "moves_of_over_0.2_Å_by_the_end_of_the_trial_at_8.734_eV": {"Mo 42": [-0.01, 0.11, -0.21], "Mo 48": [0.5, -2.43, 5.55], "Mo 49": [-0.14, -0.27, -0.16], "Mo 50": [0.18, 0.52, -0.1], "Mo 51": [0.13, -0.51, -0.07], "Mo 52": [-0.33, 0.08, -0.03], "Mo 53": [-0.18, -0.05, -0.1], "Mo 54": [0.21, 0.38, 0.15], "Mo 55": [0.18, -0.12, -0.04], "Cl 56": [-1.08, -0.57, -0.12], "Cl 57": [-1.95, 2.31, 0.03], "Cl 58": [1.54, 1.41, -0.42], "Cl 59": [-0.08, 0.36, 0.17], "Cl 60": [-0.22, 0.07, -0.25], "Cl 61": [-0.31, 0.12, 5.17]}}, "run_times": ["r²SCAN relaxation in VASP (62 atoms): 2,744 s on 32 vCPUs (Intel Xeon).", "single point in VASP (r²SCAN), 6 runs (60 to 62 atoms): 294 to 974 s each on 32 vCPUs (AMD EPYC, Intel Xeon).", "single points of a free atom or molecule in VASP, in several spin states (r²SCAN), 3 runs (2 atoms): 309 to 401 s each on 16 vCPUs (AMD EPYC, Intel Xeon).", "a leg of a r²SCAN trajectory in VASP, 15 runs (62 atoms): 2,798 to 10,453 s each on 32 vCPUs (AMD EPYC, Intel Xeon).", "single points in VASP (r²SCAN, r²SCAN+rVV10, PBEsol, RPBE), 2 runs (60 to 62 atoms): 301 to 434 s each on 32 vCPUs (AMD EPYC).", "single points of a free atom or molecule in VASP, in several spin states (r²SCAN, r²SCAN+rVV10, PBEsol, RPBE) (2 atoms): 462 s on 16 vCPUs (Intel Xeon).", "r²SCAN single point in VASP, with Bader's charges by critic2 (62 atoms): 253 s on 32 vCPUs (AMD EPYC)."]}